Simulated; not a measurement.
{"formula": "SrCo2Al9", "space_group": "P6/mmm", "property": "dilute substitutional solute", "of": {"solute": "Ni"}, "method": {"name": "r²SCAN supercell, relaxed in a fixed cell and corrected for its strain", "program": "dft", "known_error": "In pure non-magnetic metals, plain r²SCAN missed 22 measured heats of solution by 0.13 eV on average and up to 0.5, 32 changes of volume by 0.6 Å³ and up to 3.8, with transition metals' the worst, and 18 bindings with a vacancy by 0.07 eV and up to 0.2, and all three heats at saturation were 0.3 to 0.7 eV too high; no compound was checked."}, "notes": ["One atom of Ni took the place of one of Co or Al or Sr in a supercell of 72 atoms that repeats every 11.1 Å, and the atoms were relaxed in the fixed cell. Each of four unlike sites was calculated.", "An element's sites are numbered in the order in which the structure lists them."], "caution": "Some of these results are doubtful; see the notes after them.", "structure": {"cell": {"a": 7.85, "c": 3.899}, "sites": [["Sr", "1a", 0, 0, 0], ["Co", "2c", "1/3", "2/3", 0], ["Al", "3f", 0.5, 0, 0], ["Al", "6m", 0.2152, 0.4304, 0.5]], "relaxed_in": "r²SCAN", "starting_structure": "a calculated one from the Materials Project"}, "values": {"replaces": "Co", "heat_of_solution_from_its_element_eV": -1.87, "chemical_potential_of_the_replaced_atom_for_that_heat_from_its_element_eV": -1.75, "heat_of_solution_at_saturation_eV": -0.21, "change_of_volume_Å3_per_solute_atom": 0.5}, "ground_state": {"method": "r²SCAN", "program": "dft", "energy_above_hull_meV_per_atom": 0, "magnetic_order": "none"}, "notes_on_the_results": {"notes": ["Its heat of solution on Co is −1.87 eV, counted from ferromagnetic fcc Ni (space group Fm-3m), so dissolving it gives off heat. That is for the growth of the host that favours the solute most, with a chemical potential, counted from the element at 0 K, of −1.75 eV for Co, in equilibrium with elemental Al and solid SrAl₄ from the Materials Project. The heat would be 0.33 eV on Al2, 0.61 eV on Al1 and 1.29 eV on Sr, in the growth that favours each. So those differences needn't be site preferences. The Ni prefers the site of Co to that of Al2 by 2.54 eV where the host is grown poorest in Co, the site of Co to that of Al2 by 1.18 eV where it is poorest in Al, and the site of Co to that of Al2 by 2.36 eV where it is poorest in Sr. At saturation the heat on Co is −0.21 eV, with chemical potentials, counted from the elements at 0 K, of −1.55 eV for Ni and −1.64 eV for Co, in equilibrium with solid SrNi₂Al₉ from the Materials Project. With little or no cost even then, it may dissolve far beyond the dilute limit, or form a compound that isn't listed.", "With the Ni on Co, relaxing moves the nearest atoms: 9 Al by 0.02 Å outwards. The Ni stays on the site, and as nearest neighbours has 9 Al at 2.28 to 2.55 Å. By the cell's stress and the host's bulk modulus, each atom of Ni would swell the crystal by 0.5 Å³, or 3% of a mean atom's volume. The Ni has next to no moment.", "On Al2 the Ni would change the volume by −6.0 Å³, and has 8 Al at 2.61 to 2.84 Å and 2 Co at 2.66 Å. On Al1 it would change the volume by −6.2 Å³, and has 2 Co at 2.36 Å and 8 Al at 2.68 Å. On Sr it would change the volume by −1.8 Å³, ends 2.11 Å off the site, and has 5 Al at 2.26 to 2.44 Å.", "No site between the atoms was calculated. Each cell was relaxed again after the Ni had been pushed 0.3 Å off its place, so that no symmetry could hold it. That lowered the cell's energy by 2.07 eV for the lone Ni on Sr, and the results above are for that form. A lower form may still have been missed. Zero-point motion and the entropy of vibrations are left out."]}, "run_times": {"this_property": ["Choice of a supercell: 2 s on 16 vCPUs (AMD EPYC).", "r²SCAN single point (12 atoms, 1,050 k-points): 54 s on 16 vCPUs (AMD EPYC).", "r²SCAN single point, 12 runs: from 45 s (72 atoms, 3×3×3 k-mesh, spin-polarised) to 4.8 min (72 atoms, 175 k-points) on 16 vCPUs (AMD EPYC), summing to 21 min.", "r²SCAN relaxation in a fixed cell, 23 runs (72 atoms, 3×3×3 k-mesh): from 23 s (5 steps) to 13 min (spin-polarised, 17 steps) on 16 vCPUs (AMD EPYC), summing to 67 min.", "Together these used 24 vCPU-hours.", "Its runs, timed or not, include those on the perfect crystal, but not any shared ones behind its elements' energies and its competing phases."]}}